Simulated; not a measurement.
{"material": "amorphous SiO₂/largely crystalline HfO₂ with an oxide layer of Ta, at 3.6×10¹⁴ cations/cm²", "family": "thinner and thicker dipole layers between amorphous silica and largely crystalline hafnia", "design": {"dopant": "Ta", "codopant": null, "share": 50, "cations": 4}, "added_cations_1e14_per_cm2": {"Ta": 3.63}, "method": "Learned potentials made this structure. NEP89 quenched the two films, and PET-MAD relaxed them, and then, with every mass set to 25 u, melted the middle of the stack at 5000 K, held it at 3200 K for 4.5 ps, cooled it to 1400 K in 9 ps and then to 100 K, and relaxed it. r²SCAN at 500 eV (PAW, Γ point, dipole correction) then relaxed it for up to 12 steps, towards 0.12 eV/Å. Atoms tagged 0 stayed where the potentials put them, and those tagged 2 moved as one body. The undoped stacks' and crystalline oxides' values were calculated beforehand in the DFT code, with the same PAW files. A threshold shift is the vacuum step of a blank, which is the same stack with a layer of HfO₂, less this stack's. The blank's layer has as many cations as this one. What HSE06 adds to the blank is taken from a blank with eight. No cell was tested for whether bonds still join the silica to the hafnia.", "check_against_measurements": "At this dose the method failed its check. With La, Al and Y, mean shifts from the blank were 0.165 V off, where predicting no shift gives 0.166, though the three came out in the measured order. From the stack with no layer, which wasn't the check's zero, they were 0.05 V off. The measured values were interpolated or scaled from other doses, and the other elements and quantities are unchecked at this one. Measured with Ta alone, in other stacks: about +0.1 V from a cap of unknown dose (Sato et al., VLSI Symposium 2008).", "limits": "There is no silicon channel, gate metal or fixed charge, and the layer was put at the interface by hand. The potentials have no explicit long-range electrostatics. PET-MAD's energies favour large dipoles more than r²SCAN's do, so it probably exaggerates differences between layers. The slab's free faces can set its gap. The melt's height is fixed by an assumed volume for each oxide, which the added thickness mostly repeats.", "note": "This is one small glass. Its step scatters from glass to glass by 0.6 to 1.2 V, depending on the layer, so only the mean of many is a prediction. A state's shares are as the DFT code divides it among the atoms, and another division would give other shares.", "zero_of_the_shifts": "The blank only adds HfO₂ to HfO₂, which should shift nothing, yet its vacuum step lies 0.21 ± 0.05 V from that of the stack with no layer, for an unknown cause. So the zero of these shifts is unsure by about that much, and those from the blank were mostly more negative than the measured ones.", "threshold_shift_of_all_cells_V": {"mean": -0.264, "standard_error": 0.068, "cells": 128, "mean_from_the_stack_with_no_layer": -0.051}, "r2SCAN": {"vacuum_step_hafnia_less_silica_eV": -0.838, "slab_gap_eV": 3.606, "highest_filled_state_shares": {"O": 0.93, "Si": 0.0, "Hf": 0.06, "Ta": 0.0}, "lowest_empty_state_shares": {"O": 0.34, "Si": 0.01, "Hf": 0.07, "Ta": 0.58}, "threshold_shift_V": -0.954, "largest_force_left_eV_per_angstrom": 0.109, "dopants": {"Ta": {"effective_coordination_number": 4.68, "oxygen_bond_angstrom": 1.902, "share_of_its_oxygens_on_Si": 0.25, "share_of_its_oxygens_on_Hf": 0.56}}, "Si_O_Si_bridges": 40, "oxygens_on_one_Si": 15, "O_O_bonds": 0}, "structure_from_the_learned_potentials": {"cell_angstrom": [10.5, 10.5, 28.0], "elements": "O Si O O O O O O O O O O O Si Si Si O O Si Si O O O O Si Si O Si Si O Si O Si O O O O Si O Si Si O O O Si O O O O O Si O O O O O O O Si O Si O Si O O Si Si Si Si O O O O Hf O O O Hf O O O Hf O O Hf O O Hf Hf O O Hf O O O O Hf O O O O Hf Hf O Hf O Hf Hf O Hf O O O Hf O O Hf O O Hf O O O Hf Hf O Hf O O O O Hf Hf O O Hf O O O O O Hf O O O Ta O O O Ta O O O O Ta Ta O O", "tags": "10011000111011110011001000001110011011000111110101101001111000011100110012112122211122112221111112212122222121121222112122112111221221122111222111111111111111", "positions_angstrom": [[5.283, 10.439, 12.469], [8.002, 7.991, 5.984], [7.133, 3.147, 7.355], [8.233, 6.337, 9.308], [1.833, 4.543, 10.474], [8.863, 3.274, 5.447], [6.727, 7.056, 5.597], [1.797, 2.548, 8.434], [1.462, 6.958, 11.601], [4.148, 8.684, 10.596], [3.902, 6.003, 10.656], [3.029, 1.208, 6.52], [0.526, 9.662, 11.735], [3.933, 9.992, 11.781], [9.668, 3.34, 11.847], [4.834, 7.205, 11.08], [7.755, 9.486, 5.322], [6.931, 1.698, 5.098], [3.884, 1.944, 16.412], [0.295, 9.434, 13.324], [6.109, 5.636, 7.73], [7.339, 0.576, 7.459], [10.138, 2.907, 10.348], [2.779, 5.827, 8.336], [5.842, 5.8, 6.143], [6.678, 1.872, 8.225], [9.803, 2.257, 7.903], [6.895, 0.259, 5.9], [3.276, 9.596, 9.425], [2.198, 5.185, 13.102], [1.26, 5.364, 11.769], [10.271, 7.116, 8.115], [10.006, 3.238, 6.584], [0.595, 0.243, 14.198], [2.961, 9.358, 12.846], [5.298, 10.439, 5.902], [6.524, 4.698, 10.188], [5.633, 3.371, 10.398], [10.113, 4.796, 7.03], [2.876, 5.554, 6.736], [8.895, 7.682, 8.774], [6.636, 2.19, 9.804], [4.82, 8.561, 15.239], [3.368, 0.357, 10.494], [0.384, 9.57, 10.142], [5.416, 3.161, 11.963], [8.03, 8.326, 7.569], [4.229, 3.702, 9.59], [1.516, 6.285, 6.151], [10.293, 2.276, 12.868], [0.445, 1.852, 14.298], [4.183, 9.732, 8.068], [7.194, 10.032, 15.218], [0.881, 2.665, 5.935], [4.234, 6.1, 6.012], [9.495, 8.781, 9.809], [0.982, 8.174, 14.066], [1.779, 9.017, 9.382], [3.174, 4.946, 9.679], [3.01, 3.944, 6.542], [10.464, 6.344, 6.691], [6.355, 4.455, 5.328], [4.367, 0.51, 7.106], [10.252, 4.848, 12.021], [0.34, 0.558, 9.537], [6.685, 5.945, 9.231], [2.219, 2.569, 6.854], [7.271, 3.165, 5.742], [0.329, 2.104, 9.137], [6.057, 7.227, 10.039], [9.401, 7.14, 5.685], [5.075, 1.674, 8.008], [5.998, 9.262, 17.767], [9.192, 10.124, 22.474], [7.169, 7.172, 14.66], [0.682, 2.148, 19.299], [5.692, 8.66, 21.08], [2.039, 6.454, 18.578], [2.192, 0.883, 20.894], [2.193, 3.408, 21.082], [7.443, 0.917, 22.85], [5.379, 10.494, 14.469], [4.795, 7.298, 12.68], [0.671, 4.809, 19.178], [7.441, 7.542, 21.37], [3.941, 6.168, 22.841], [4.049, 7.327, 19.164], [2.314, 4.448, 15.096], [2.193, 10.125, 22.475], [3.943, 8.976, 22.901], [9.19, 0.878, 20.891], [5.963, 0.493, 18.683], [5.629, 4.974, 14.067], [7.389, 1.955, 19.336], [7.14, 4.69, 18.976], [8.107, 10.309, 18.388], [5.501, 5.695, 18.834], [3.943, 0.918, 22.845], [2.193, 8.658, 21.083], [3.816, 0.7, 15.369], [5.693, 6.134, 20.889], [4.247, 8.461, 17.376], [3.942, 2.293, 21.375], [9.192, 3.403, 21.085], [5.692, 4.877, 22.471], [7.439, 3.728, 22.9], [3.941, 7.544, 21.372], [2.212, 3.532, 18.652], [7.441, 8.976, 22.897], [2.548, 7.366, 13.263], [5.25, 1.632, 17.266], [0.444, 3.725, 22.9], [1.836, 2.614, 14.462], [5.693, 10.126, 22.474], [9.194, 8.655, 21.082], [0.44, 6.166, 22.85], [9.25, 1.406, 18.756], [3.764, 4.791, 19.008], [9.196, 6.127, 20.889], [2.094, 0.523, 18.848], [2.187, 6.132, 20.891], [3.943, 3.727, 22.9], [2.06, 4.944, 17.11], [9.24, 8.622, 18.502], [0.442, 7.538, 21.375], [3.77, 10.058, 18.559], [9.087, 5.158, 18.932], [0.197, 10.245, 18.607], [0.443, 8.974, 22.902], [7.442, 6.169, 22.842], [6.22, 1.864, 14.276], [2.192, 4.876, 22.473], [7.441, 2.29, 21.376], [0.32, 7.459, 19.233], [2.324, 7.858, 17.264], [0.443, 2.29, 21.374], [5.692, 3.41, 21.08], [3.377, 6.355, 14.891], [5.335, 6.46, 16.857], [9.155, 5.682, 17.07], [5.695, 0.884, 20.893], [9.192, 4.875, 22.474], [0.44, 0.915, 22.846], [2.411, 1.849, 17.258], [3.932, 3.44, 15.847], [9.368, 4.059, 15.998], [7.809, 7.371, 19.214], [0.287, 4.762, 15.082], [9.235, 3.255, 17.838], [5.288, 6.618, 14.946], [9.312, 8.42, 16.533], [9.957, 2.205, 15.549], [7.911, 4.052, 14.853], [8.081, 3.377, 12.19], [6.643, 3.44, 13.477], [8.288, 8.604, 15.02], [3.576, 2.123, 19.382], [9.194, 9.058, 13.461]]}, "structure_after_r2SCAN": {"cell_angstrom": [10.5, 10.5, 28.0], "elements": "O Si O O O O O O O O O O O Si Si Si O O Si Si O O O O Si Si O Si Si O Si O Si O O O O Si O Si Si O O O Si O O O O O Si O O O O O O O Si O Si O Si O O Si Si Si Si O O O O Hf O O O Hf O O O Hf O O Hf O O Hf Hf O O Hf O O O O Hf O O O O Hf Hf O Hf O Hf Hf O Hf O O O Hf O O Hf O O Hf O O O Hf Hf O Hf O O O O Hf Hf O O Hf O O O O O Hf O O O Ta O O O Ta O O O O Ta Ta O O", "tags": "10011000111011110011001000001110011011000111110101101001111000011100110012112122211122112221111112212122222121121222112122112111221221122111222111111111111111", "positions_angstrom": [[5.357, 10.521, 12.38], [8.002, 7.991, 5.984], [7.133, 3.147, 7.355], [8.248, 6.33, 9.302], [1.872, 4.582, 10.475], [8.863, 3.274, 5.447], [6.727, 7.056, 5.597], [1.797, 2.548, 8.434], [1.489, 7.027, 11.57], [4.166, 8.723, 10.574], [3.948, 6.054, 10.619], [3.029, 1.208, 6.52], [0.608, 9.731, 11.698], [3.984, 10.063, 11.747], [9.711, 3.396, 11.834], [4.88, 7.257, 11.038], [7.755, 9.486, 5.322], [6.931, 1.698, 5.098], [4.016, 2.049, 16.316], [0.373, 9.543, 13.293], [6.109, 5.636, 7.73], [7.339, 0.576, 7.459], [10.187, 2.912, 10.354], [2.779, 5.827, 8.336], [5.842, 5.8, 6.143], [6.678, 1.872, 8.225], [9.803, 2.257, 7.903], [6.895, 0.259, 5.9], [3.272, 9.612, 9.417], [2.27, 5.269, 13.05], [1.299, 5.431, 11.745], [10.271, 7.116, 8.115], [10.006, 3.238, 6.584], [0.718, 0.338, 14.168], [3.034, 9.44, 12.833], [5.298, 10.439, 5.902], [6.527, 4.728, 10.189], [5.65, 3.392, 10.399], [10.113, 4.796, 7.03], [2.876, 5.554, 6.736], [8.895, 7.682, 8.774], [6.643, 2.207, 9.797], [4.912, 8.676, 15.163], [3.375, 0.39, 10.457], [0.397, 9.579, 10.121], [5.43, 3.198, 11.963], [8.03, 8.326, 7.569], [4.25, 3.72, 9.58], [1.516, 6.285, 6.151], [10.312, 2.354, 12.887], [0.547, 1.947, 14.285], [4.183, 9.732, 8.068], [7.278, 10.148, 15.163], [0.881, 2.665, 5.935], [4.234, 6.1, 6.012], [9.505, 8.774, 9.815], [1.022, 8.254, 14.023], [1.783, 9.027, 9.347], [3.209, 4.971, 9.68], [3.01, 3.944, 6.542], [10.464, 6.344, 6.691], [6.355, 4.455, 5.328], [4.367, 0.51, 7.106], [10.296, 4.904, 11.996], [0.322, 0.552, 9.49], [6.698, 5.957, 9.218], [2.219, 2.569, 6.854], [7.271, 3.165, 5.742], [0.335, 2.106, 9.132], [6.082, 7.275, 9.975], [9.401, 7.14, 5.685], [5.075, 1.674, 8.008], [6.135, 9.397, 17.684], [9.336, 10.283, 22.374], [7.251, 7.31, 14.571], [0.826, 2.297, 19.199], [5.836, 8.819, 20.98], [2.183, 6.597, 18.493], [2.336, 1.042, 20.794], [2.337, 3.567, 20.982], [7.586, 1.076, 22.75], [5.476, 10.6, 14.385], [4.868, 7.378, 12.631], [0.812, 4.972, 19.081], [7.585, 7.701, 21.27], [4.084, 6.327, 22.741], [4.202, 7.482, 19.068], [2.442, 4.54, 15.025], [2.336, 10.284, 22.375], [4.087, 9.135, 22.801], [9.334, 1.036, 20.791], [6.099, 0.632, 18.597], [5.74, 5.09, 14.004], [7.529, 2.109, 19.234], [7.286, 4.861, 18.915], [8.236, 10.465, 18.308], [5.638, 5.835, 18.751], [4.086, 1.077, 22.745], [2.336, 8.817, 20.983], [3.917, 0.791, 15.292], [5.837, 6.293, 20.789], [4.38, 8.618, 17.302], [4.086, 2.452, 21.274], [9.336, 3.562, 20.985], [5.836, 5.036, 22.37], [7.583, 3.886, 22.8], [4.085, 7.703, 21.272], [2.353, 3.673, 18.562], [7.585, 9.135, 22.797], [2.591, 7.452, 13.227], [5.392, 1.728, 17.147], [0.587, 3.884, 22.8], [1.946, 2.711, 14.374], [5.837, 10.285, 22.374], [9.338, 8.814, 20.982], [0.583, 6.325, 22.75], [9.385, 1.558, 18.65], [3.885, 4.961, 18.934], [9.339, 6.286, 20.789], [2.226, 0.662, 18.76], [2.33, 6.291, 20.791], [4.087, 3.886, 22.8], [2.21, 5.068, 17.017], [9.38, 8.789, 18.428], [0.586, 7.697, 21.275], [3.914, 10.214, 18.487], [9.23, 5.33, 18.842], [0.329, 10.398, 18.527], [0.587, 9.133, 22.802], [7.585, 6.328, 22.742], [6.288, 1.967, 14.253], [2.336, 5.035, 22.373], [7.585, 2.449, 21.276], [0.459, 7.608, 19.138], [2.457, 8.014, 17.19], [0.586, 2.449, 21.274], [5.836, 3.569, 20.98], [3.468, 6.461, 14.818], [5.451, 6.583, 16.77], [9.252, 5.822, 16.959], [5.839, 1.043, 20.793], [9.336, 5.034, 22.374], [0.584, 1.074, 22.746], [2.555, 1.985, 17.171], [4.079, 3.538, 15.732], [9.483, 4.182, 15.934], [7.957, 7.532, 19.119], [0.409, 4.846, 15.014], [9.374, 3.431, 17.786], [5.389, 6.751, 14.869], [9.415, 8.582, 16.464], [10.106, 2.3, 15.576], [8.033, 4.118, 14.774], [8.115, 3.45, 12.12], [6.71, 3.533, 13.44], [8.38, 8.732, 14.956], [3.722, 2.276, 19.281], [9.262, 9.234, 13.396]]}, "run_times": ["melt and quench of 2 cells with the learned potential PET-MAD, 64 runs (158 atoms): 1,997 to 5,531 s each on 4 vCPUs (AMD EPYC, Intel Xeon).", "r²SCAN relaxation, 128 runs (158 atoms): 118 to 1,079 s each on 16 vCPUs (AMD EPYC, Intel Xeon).", "HSE06 single point, 4 runs (158 atoms): 459 to 984 s each on 16 vCPUs (AMD EPYC, Intel Xeon)."]}